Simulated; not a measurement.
{"formula": "Si3N4", "space_group": "Fd-3m", "property": "relaxed structure and ground state", "method": {"name": "PBEsol", "program": "dft", "in_general": "The crystal is relaxed with density functional theory in a plane-wave PAW code, using PBEsol, a GGA functional, with spin. DFT starts from a learned potential's guess (PET-MAD or PET-OMat) where that lies near the starting structure, and from the starting structure too where the guess goes far. A few collinear magnetic orders are tried wherever a moment survives, and the relaxation keeps the starting symmetry unless such an order lowers it. All this is at 0 K, for perfectly ordered crystals, without zero-point energy, spin–orbit coupling, a Hubbard U or long-range dispersion forces."}, "structure": {"origin_choice": 2, "cell": {"a": 7.744}, "sites": [["Si", "8a", 0.125, 0.125, 0.125], ["Si", "16d", 0.5, 0.5, 0.5], ["N", "32e", 0.2575, 0.2575, 0.2575]], "relaxed_in": "PBEsol", "starting_structure": "a calculated one from the Open Quantum Materials Database", "before_relaxation": {"space_group": "Fd-3m", "origin_choice": 2, "cell": {"a": 7.747}, "sites": [["Si", "8a", 0.125, 0.125, 0.125], ["Si", "16d", 0.5, 0.5, 0.5], ["N", "32e", 0.2574, 0.2574, 0.2574]]}}, "values": {"volume_Å3_per_atom": 8.29, "density_g_per_cm3": 4.01, "formation_energy_eV_per_atom": -1.141, "band_gap_eV": 3.29, "least_direct_gap_eV": 3.32, "magnetic_order": "none"}, "notes_on_the_results": {"notes": ["Relaxed Si₃N₄: space group Fd-3m, 14 atoms in the primitive cell, 8.29 Å³ per atom, 4.01 g/cm³", "Neighbours: Si1 has 4 N at 1.78 Å [SiN₄ tetrahedron]. Si2 has 6 N at 1.88 Å [SiN₆ octahedron, angles 86 to 94°]. N has 4 Si (1 at 1.78 and 3 at 1.88 Å). The shortest Si–Si distance is 2.74 Å.", "Formation energy: −1.141 eV per atom, from Si (space group Fd-3m) and N₂ molecules.", "Magnetism: no moments survive from a start with parallel spins.", "Band gap (PBEsol): 3.29 eV, indirect, from a point near k = (0.33, 0.33, 0) to Γ. The least direct gap is 3.32 eV, at Γ. Here k is in the reciprocal axes of the conventional cell."]}, "run_times": {"this_calculation": ["PBEsol single point, 2 runs (14 atoms): 3 s (5×5×5 k-mesh, spin-polarised) and 5 s (7×7×7 k-mesh) on 4 vCPUs (AMD EPYC).", "PBEsol relaxation (14 atoms, 5×5×5 k-mesh, 7 steps): 5 s on 4 vCPUs (AMD EPYC).", "PBEsol single point with band energies, 2 runs (14 atoms, 5×5×5 k-mesh): 4 s (bands at 33 k-points) and 4 s (bands at 11 k-points) on 4 vCPUs (AMD EPYC).", "Together these used 84 vCPU-seconds."]}}